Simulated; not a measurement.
{"film": "amorphous In–Ga oxide (In:Ga = 1:5)", "defect": "one added H", "method": "Plane-wave PAW DFT in VASP 6.6.1, with the potentials In_d, Ga_d_GW, Zn, O and H, at 450 eV, in a periodic amorphous cell of about 72 metal atoms, made self-consistent at the one k-point (¼, ¼, ¼). Each run begins with a rough one in PBEsol, which in a charged cell gives a BRMIX warning, as it starts from neutral atoms. Every run is a single point at a structure that r²SCAN relaxed in our DFT code, in a cell that a learned potential had quenched. A defect's structure is a minimum from a search about one site. It needn't be the lowest there, nor its charge the stable one. The cell has one defect for about 100 O, and a uniform background cancels any charge. Its O are matched to the perfect film's by the least movement, which also names any vacant site, and a distance from the defect is from the nearest of that site and its H. r²SCAN and LAK are meta-GGAs, and HSE06 is a screened hybrid. A shift is a core electron's binding energy, as XPS sees it, less its element's mean in the perfect cell. An initial-state shift has no hole, and is that of the depth of r²SCAN's 1s level, for the metals too. A shift with the hole comes from the cost in total energy of taking an electron from one atom's O 1s, In 3d, Ga 2p or Zn 2p shell and out of the cell, while the valence electrons relax, without spin, and the atoms and the other core electrons are held. That cost less the 1s level's depth is set against its mean over eight O, or two atoms of that metal, drawn at random from the perfect cell, and the difference is added to the initial-state shift. A defect's cell is aligned with the perfect one on the levels of the half of the atoms that lie furthest from the defect. The atoms described are any hydroxyl's O, the nearest metal to any H on metal and, where electrons are trapped, the nearby metal or pair of metals whose spheres gain most s electrons in r²SCAN. Beside an H, those must also match the metals that hold the electrons in our DFT code. If that leaves no O or no metal, the most changed one is added, which is that within 4 Å whose 1s level the defect moves most, up or down. In, Ga and Zn count as bonded to O within 2.65, 2.35 and 2.5 Å, and to H within 2.45, 2.2 and 2.25, and H to O within 1.3.", "film's_making": "The film is modelled by 8 cubic, periodic and stoichiometric cells of 180 atoms, with no surface and no hydrogen of their own. A learned potential cooled each from a melt, at 10 K/ps from 1,900 to 700 K, at no pressure. r²SCAN relaxed the cells to zero pressure, though a cube keeps a shear stress of about 1 GPa, and aged them: it put a vacancy (neutral, and +2) or a proton at each O, or a hydride beside each metal atom, relaxed, undid that and relaxed again, and kept any form that was over 0.04 eV lower with no O–O or metal–metal bond. A wider search can still find lower ones. A sputtered or ALD film isn't made so, and its structure may differ.", "known_errors": "An initial-state shift can have the wrong sign beside a defect: in our first 450 or so defects, r²SCAN's hole added 0.4 to 1.0 eV at a hydroxyl, and took 0.3 to 1.0 eV from a metal with trapped electrons, 0.2 ± 0.1 from a hydride's metal and 0.1 ± 0.2 from an O beside a vacancy. Beside a charged defect that was alone, with no free carriers, the shifts would be roughly 0.2 eV higher for each positive charge and lower for each negative one, which can be 100% of them, and that isn't added. The few drawn atoms leave the zero of the shifts with a hole unsure by about 0.04 eV, or 8% of a shift of 0.5 eV. In five defects' cells, a cutoff of 600 eV or four k-points moved r²SCAN's shifts by at most 0.01 eV, or 2% of their mean size. Between gases, such shifts were within about 5% of those of PySCF with all electrons, though each metal had only two or three gases. No larger cell was tried, and no second code has repeated a film.", "lab_check": "Against hydroxyls' measured O 1s shifts in eight crystalline hydroxides and oxyhydroxides, r²SCAN's were 14% (0.16 eV) off on average, mostly too small, which passes our bar of 25%. LAK's and HSE06's were 12% off. In amorphous InGaZnO₄, ZnGa₂O₄ and ZnAl₂O₄, seven separations of O 1s from a metal's line, less the same in that metal's own oxide, were 92% (0.23 eV) off in r²SCAN, which misses that bar, though the sources themselves scatter by 0.1 to 0.3 eV. The shifts of metal–metal bonds in GaSe and InSe had the right sign and were 33% too small, but are too few for a test. No shift at a vacancy or a hydride was checked.", "series": "XPS shifts: added H atoms in amorphous In–Ga oxide (In:Ga = 1:5)", "cell": {"name": "cell 6, site 141", "atoms_with_no_defect": "In12 Ga60 O108", "side_Å": 13.13, "film's_density_g/cm³": 5.5}, "charge": "−1", "hydrogen_is": "a hydroxyl", "atoms_within_4_Å_of_the_defect_or_described_below,_by_their_numbers_in_this_cell,_xyz_in_Å": "H 180: 0.00 0.00 0.00; O 157: 0.22 -0.86 0.43; O 153: -0.57 1.27 -0.97; Ga 14: -2.03 1.25 0.49; In 4: 0.34 -2.26 -1.15; O 141: -2.30 -0.46 1.15; Ga 20: -0.90 -1.63 1.86; O 96: -0.73 2.34 1.32; Ga 37: -0.45 0.81 -2.76; O 172: 2.41 -1.21 -1.31; O 122: -0.32 -1.01 -2.90; In 3: 0.32 3.12 -0.33; O 89: 2.66 -0.14 1.74; O 126: -0.05 -0.74 3.26; Ga 69: 1.61 -1.29 2.72; O 160: 0.90 -2.78 1.85; Ga 65: 3.37 -0.89 0.20; O 148: 2.27 2.76 0.66; O 79: -3.34 1.71 -0.87; Ga 29: 2.79 1.71 2.12; Ga 19: -1.79 -3.78 -0.91", "about_this_form": ["Its H is bonded as at charge +1, and metals nearby trap the two further electrons. Except in Ga-rich films with no In, such forms nearly always lie over their site's form at +1 in HSE06, even with the Fermi level at the conduction edge.", "The film doesn't go back once this defect is undone, so its changes include a lasting rearrangement."], "atoms": [{"line": "O 1s of atom 157", "is": "a hydroxyl's O", "neighbours_(and_how_many_O_each_metal_has)": "Ga at 1.98 Å (5 O), In at 2.11 Å (4 O); H at 0.984 Å", "from_the_defect_Å": 0.98, "in_the_perfect_film": "Ga at 1.82 Å (4 O), Ga at 1.89 Å (4 O), In at 2.09 Å (5 O)", "moved_from_there_Å": 2.18, "initial-state_shift_in_r²SCAN_eV": -0.13, "of_which_the_change_from_the_perfect_film_eV": -0.27, "shift_with_the_hole_eV": {"r²SCAN": 0.16, "LAK": 0.23, "HSE06": 0.14}}, {"line": "Ga 2p of atom 19", "is": "a metal with a share of the trapped electrons", "neighbours": "O at 1.87, 1.91 and 1.91 Å; nearest metal In at 2.63 Å", "from_the_defect_Å": 4.28, "in_the_perfect_film": "O at 1.82, 1.82, 1.84 and 1.89 Å; nearest metal Ga at 3.15 Å", "moved_from_there_Å": 0.21, "s_electrons_gained_in_r²SCAN": 0.12, "initial-state_shift_in_r²SCAN_eV": -0.08, "of_which_the_change_from_the_perfect_film_eV": -0.18, "shift_with_the_hole_eV": {"r²SCAN": -0.54, "LAK": -0.55, "HSE06": -0.57}}, {"line": "In 3d of atom 4", "is": "a metal with a share of the trapped electrons", "neighbours": "O at 2.09, 2.11, 2.25 and 2.33 Å; nearest metal Ga at 2.63 Å", "from_the_defect_Å": 2.56, "in_the_perfect_film": "O at 2.07, 2.09, 2.10, 2.18 and 2.29 Å; nearest metal Ga at 3.24 Å", "moved_from_there_Å": 1.31, "s_electrons_gained_in_r²SCAN": 0.1, "initial-state_shift_in_r²SCAN_eV": -0.07, "of_which_the_change_from_the_perfect_film_eV": -0.39, "shift_with_the_hole_eV": {"r²SCAN": -0.43, "LAK": -0.48, "HSE06": -0.46}}], "other_atoms_within_4_Å": {"columns": "the atom (and its neighbours), its distance from the defect in Å, its initial-state shift in r²SCAN, and the change in that from the perfect film, in eV", "rows": ["O 153 (InGa2) 1.70 0.10 0.31", "Ga 14 (5 O) 2.43 0.46 0.25", "O 141 (InGa2) 2.61 0.09 0.05", "Ga 20 (5 O, was 4 O) 2.64 -0.01 0.32", "O 96 (InGa2) 2.79 0.02 0.19", "Ga 37 (4 O) 2.91 0.04 0.54", "O 172 (InGa2) 3.00 0.26 -0.44", "O 122 (InGa2, was Ga2) 3.09 -0.22 1.07", "In 3 (5 O) 3.15 -0.07 0.21", "O 89 (Ga3) 3.18 0.65 0.03", "O 126 (InGa2, was Ga2) 3.34 -1.01 0.02", "Ga 69 (4 O) 3.42 -0.23 0.05", "O 160 (InGa2, was In2Ga) 3.46 -0.78 -0.60", "Ga 65 (4 O) 3.49 0.13 -0.02", "O 148 (InGa2) 3.64 0.22 -0.01", "O 79 (Ga3) 3.85 0.67 0.27", "Ga 29 (4 O) 3.90 0.17 0.07"]}, "initial-state_shifts_in_r²SCAN_of_the_cell's_107_O_other_than_a_hydroxyl's": {"mean_change_from_the_perfect_film_of_the_10_within_4_Å_eV": 0.09, "greatest_eV": {"here": 0.79, "at_the_same_sites_in_the_perfect_film": 0.89}, "number_over_+0.8_eV": {"here": 0, "at_the_same_sites_in_the_perfect_film": 1}}, "rough_addition_to_the_shifts_beside_the_defect_if_it_were_alone,_with_no_background_or_free_carriers,_as_a_point_charge_in_the_film's_calculated_static_permittivity_eV": -0.22, "mean_seconds_for_one_hole_on_16_vCPUs,_with_the_last_two_starting_from_r²SCAN's_orbitals": {"the start in PBEsol": 280, "r²SCAN": 393, "LAK": 484, "HSE06": 2241}, "run_times": ["r²SCAN ground state, with core levels and field gradients, in VASP, 2 runs (180 to 181 atoms): 748 to 823 s each on 16 vCPUs (Intel Xeon).", "single points with a core hole in r²SCAN, then LAK, then HSE06, in VASP, 3 runs (181 atoms): 2,800 to 3,801 s each on 16 vCPUs (AMD EPYC, Intel Xeon).", "LAK ground state, with core levels and field gradients, in VASP (181 atoms): 635 s on 16 vCPUs (AMD EPYC).", "HSE06 ground state, with core levels and field gradients, in VASP (181 atoms): 3,358 s on 16 vCPUs (AMD EPYC)."]}